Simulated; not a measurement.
{"formula": "Zr3Zn3Ga2", "space_group": "Cmcm", "property": "Bader charges", "method": {"name": "r²SCAN, with Bader's analysis of the density", "program": "our DFT code", "known_error": "In our tests on over 100 crystals, our DFT code's and VASP's mean charges of an element differed by 0.01 e in the median, and by about 0.3 e at most, in perchlorates, where our DFT code's match a calculation with all the electrons."}, "notes": ["Sites are numbered by element in the order of the structure's list, and are given only where an element's atoms differ by 0.05 e or more.", "A Bader charge is not an oxidation state: in a salt it's usually smaller, and in an alloy it also counts how the atoms share the space.", "Our own script averages the atoms' charges, and gives any maximum of the density on a bond between two like atoms of a non-metal or metalloid to those atoms.", "Electrons between the atoms, as in an electride, count as an atom's unless the density has a maximum there."], "caution": "The crystal's structure or ground state is in some doubt; see the notes after the results.", "values": {"mean_charges_e": {"Zr": 1.36, "Zn": -0.76, "Ga": -0.9}, "charges_of_unlike_sites_e": {"Zr1": 1.32, "Zr2": 1.38, "Zn1": -1.17, "Zn2": -0.56}, "mean_basin_volumes_Å3": {"Zr": 16.3, "Zn": 17.8, "Ga": 19.4}}, "structure": {"cell": {"a": 4.05, "b": 10.098, "c": 13.808}, "sites": [["Zr", "4c", 0, 0.1454, 0.25], ["Zr", "8f", 0, 0.4243, 0.1158], ["Zn", "4c", 0, 0.8658, 0.25], ["Zn", "8f", 0, 0.1128, 0.0368], ["Ga", "8f", 0, 0.2882, 0.6069]], "relaxed_in": "r²SCAN", "starting_structure": "a calculated one from the Alexandria database"}, "ground_state": {"method": "r²SCAN", "program": "our DFT code", "energy_above_hull_meV_per_atom": 55, "magnetic_order": "ferromagnetic"}, "notes_on_the_results": {"notes": ["The remaining notes are on the crystal's structure and ground state.", "DFT often gives a metal weak moments that the real one lacks, so this one's may not be real."]}, "run_times": {"this_property": ["Our DFT code, r²SCAN single point with Bader charges (16 atoms, 300 k-points, spin-polarised): 47 s on 16 vCPUs (AMD EPYC)."]}}